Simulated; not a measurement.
{"formula": "CaRh5P2", "space_group": "Immm", "property": "plasma frequency and Fermi velocity", "method": {"name": "r²SCAN", "program": "The DFT code and BoltzTraP2 26.3.1", "known_error": "In our tests on 28 metals, its plasma frequencies missed the measured ones by 13% in the median and were mostly too high, most of all in the magnets Fe and FeSn, at 1.7 and 2.6 times the measured."}, "notes": ["BoltzTraP2 interpolated the bands from 698 irreducible k-points. The sums over the Fermi surface are at 300 K, without spin–orbit coupling. The plasma frequency is Drude's, unscreened. All electrons are taken to have one mean free path λ, which isn't calculated. Correlations that make electrons heavier are left out."], "values": {"plasma_frequency_eV": 3.7, "rms_fermi_velocity_1e5_m_per_s": 4.15, "resistivity_times_mean_free_path_1e-16_ohm_m2": 16.6, "lowest_plasma_frequency_eV": 2.95, "highest_plasma_frequency_eV": 4.06, "resistivity_times_mean_free_path_along_best_axis_1e-16_ohm_m2": 14.1, "resistivity_times_mean_free_path_along_worst_axis_1e-16_ohm_m2": 22.8}, "structure": {"cell": {"a": 3.868, "b": 6.691, "c": 9.463}, "sites": [["Ca", "2a", 0, 0, 0], ["Rh", "2d", 0.5, 0, 0.5], ["Rh", "8l", 0, 0.2008, 0.3481], ["P", "4j", 0.5, 0, 0.2611]], "relaxed_in": "r²SCAN", "starting_structure": "a calculated one from the Alexandria database"}, "ground_state": {"method": "r²SCAN", "program": "dft", "energy_above_hull_meV_per_atom": 7, "magnetic_order": "none"}, "notes_on_the_results": {"notes": ["The plasma frequency is 4.06 eV along b, 3.99 along a and 2.95 along c, with a root mean square of 3.70. On their own k-mesh, these sums have 0.46 states per eV and atom at the Fermi level.", "The resistivity times λ is 14.1 × 10⁻¹⁶ Ω m² along a, 15.1 along b and 22.8 along c, with a harmonic mean of 16.6."]}, "run_times": {"this_property": ["r²SCAN single point with band energies (8 atoms, 360 k-points, bands at 106 k-points): 19 s on 4 vCPUs (AMD EPYC).", "r²SCAN single point with band energies, 4 runs (8 atoms, 360 k-points): from 10 s to 15 s (both of those: bands at 320 k-points) on 16 vCPUs (AMD EPYC), summing to 54 s.", "BoltzTraP2, band interpolation and Boltzmann transport, 3 runs (8 atoms, 6 bands): from 7 s (106 irreducible k-points) to 10 s (698 irreducible k-points) on 4 vCPUs (AMD EPYC), summing to 24 s.", "Together these used 17 vCPU-minutes."]}}